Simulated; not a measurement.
{"formula": "RbLaW2O8", "space_group": "C2/m", "property": "large polarons", "method": {"name": "r²SCAN, by Fröhlich's model and Feynman's solution of it, from the band masses, the Born charges and the vibrations at Γ", "program": "dft", "known_error": "In our tests on six simple semiconductors and halides, the electrons' coupling lay within 20% of the value that follows from measurements in five (listed by Devreese, arXiv:cond-mat/0004497) and was half of it in CuCl (whose measured phonon we took from memory), and holes, edges of d or f bands and compounds of Pb, Bi or Po weren't tested."}, "notes": ["Spin–orbit coupling is left out. Where an edge is made of the levels of W, other than s levels, it can change that carrier's mass severalfold, and the other values change with the mass.", "Masses are in electron masses, at the polar phonons' energy from each band edge, and α is the Fröhlich coupling. The model leaves out short-range forces, which can trap a carrier whatever its α.", "Here k is in the reciprocal vectors of the cell that is given.", "The remaining notes are on the crystal's structure and ground state.", "In a wide-gap oxide of Ti, V, Nb, Ta, Mo or W, the gap in r²SCAN is typically 0 to 15% below the measured edge of absorption, by our tests."], "values": {"electron_frohlich_coupling": null, "electron_polaron_binding_meV": null, "electron_polaron_mass_m_e": null, "hole_frohlich_coupling": 6.61, "hole_polaron_binding_meV": null, "hole_polaron_mass_m_e": null, "mean_longitudinal_polar_phonon_meV": 55}, "structure": {"cell": {"a": 10.39, "b": 10.941, "c": 7.682, "beta": 126.03}, "sites": [["Rb", "4i", 0.1853, 0, 0.5322], ["La", "4g", 0, 0.1973, 0], ["W", "4h", 0, 0.3369, 0.5], ["W", "4i", 0.3024, 0, 0.0672], ["O", "4i", 0.0836, 0, 0.9084], ["O", "4i", 0.4859, 0, 0.6547], ["O", "8j", 0.0438, 0.2389, 0.3571], ["O", "8j", 0.1667, 0.3745, 0.0519], ["O", "8j", 0.2154, 0.3743, 0.7307]], "relaxed_in": "r²SCAN", "starting_structure": "a measured one from the Crystallography Open Database"}, "ground_state": {"method": "r²SCAN", "program": "dft", "energy_above_hull_meV_per_atom": 0, "magnetic_order": "none"}, "notes_on_the_results": {"notes": ["ε∞ is 3.86 and ε₀ is 13.5, and 1/ε∞ − 1/ε₀, as a mean over directions, is 0.185. The longitudinal polar modes that screen most lie between 21 and 115 meV. One mean stands for them only roughly.", "Electrons, at the zone-boundary point k = (0.5, 0.5, 0): the conductivity mass is 6.5, and α uses ⟨√m⟩² = 5.5. Summed over the polar modes, α is 7.19, and with a mean phonon of 55 meV the length √(ħ/2mω) is 3.6 Å. The polaron is bound by 462 meV, and its mass is 130. With the band's anisotropy, the coupling adds to the polaron's mass, to first order, as α = 8.09 would in a round band. By direction and band, the masses run from about 2.6 to 17 or more, so one mass stands for them only roughly. The polaron's binding and mass are unsure, since so strongly coupled a carrier may well trap itself and hop, which a large polaron's model doesn't describe. Many carriers would lie further from the edge than the band was followed, so the conductivity mass and the polaron's mass are rough. None of these numbers for the electrons counts as a value, since in r²SCAN another valley at a point near k = (0, 0.34, 0), or a flat stretch of the band, lies within 0.05 eV of their edge, and the model leaves that out.", "Holes, at a point near k = (0, 0.6, 0): the conductivity mass is 5.1, and α uses ⟨√m⟩² = 4.7. Summed over the polar modes, α is 6.61, and with a mean phonon of 55 meV the length √(ħ/2mω) is 3.9 Å. The polaron is bound by 415 meV, and its mass is 77. With the band's anisotropy, the coupling adds to the polaron's mass, to first order, as α = 8.14 would in a round band. By direction and band, the masses run from about 2.1 to 14 or more, so one mass stands for them only roughly. The polaron's binding and mass count as no value, since so strongly coupled a carrier may well trap itself and hop, which a large polaron's model doesn't describe.", "Each band within 0.12 eV of an edge is calculated out to 0.4 Å⁻¹ from it, and interpolated smoothly between the calculated directions. The conductivity mass is from the carriers' mean squared speed in those bands, by Boltzmann's weights. Their kT is set to two fifths of the phonons' energy, so that a parabolic band's current would be carried at that energy.", "For the coupling and the range of masses, a band is taken as a parabola in each direction, which understates α and the polaron's mass where it flattens further out. Where it doesn't reach the phonons' energy, the parabola is fitted where it comes nearest to that, and is rough. In the coupling, a split-off band counts by its Boltzmann factor at 300 K, or is left out if it's over 0.04 eV away and flat in some direction. A polaron's mass is the conductivity mass times the factor that Feynman's whole solution gives for the ellipsoid that best fits its band."]}, "run_times": {"this_property": ["r²SCAN DFPT Γ-point phonons, permittivity and Born charges with their ground state (24 atoms, 3×3×3 k-mesh, further k-points of its own for the field's response): 6 s on one H100 GPU.", "r²SCAN single point with band energies, 2 runs (24 atoms, 3×3×3 k-mesh): 15 s (bands at 196 k-points) and 18 s (bands at 189 k-points) on 16 vCPUs (AMD EPYC).", "r²SCAN single point with band energies, 3 runs (24 atoms, 3×3×3 k-mesh): from 12 s (bands at 1 k-point) to 19 s (bands at 15 k-points) on 4 vCPUs (Intel Xeon), summing to 50 s.", "Together these used 12 vCPU-minutes and 6 s of an H100."]}}